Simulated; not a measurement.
{"formula": "Y4NiAl", "space_group": "P2_1/m", "property": "optical response and colour of a metal", "method": {"name": "r²SCAN", "program": "dft", "known_error": "In our tests on 21 metals, its reflectance near 633 nm missed the measured one by 4 percentage points in the median, but by 19 to 28 in copper, TiN and AuAl₂, and in an earlier test by 38 in VN."}, "notes": ["The spectrum is that of independent particles, without local fields or spin–orbit coupling. The free electrons' damping isn't calculated, but taken as 0.1 eV. The transitions between bands are smeared by 0.1 eV, and their lifetimes, which would smooth peaks and dips, are left out.", "A reflectance is a flat surface's at normal incidence, and the colour is that of its mirror reflection in daylight. They and ε are means over polarisations. The film is free-standing and has that mean ε, and the sunlight is AM1.5G. The sphere is far smaller than the wavelength, and a value for a range is a mean over photon energy.", "The lowest plasmon is taken as the first energy at which ε₁ rises through zero with an ε₂ under 2, or under 5 if that zero is sharp. The strongest peak of energy loss can lie far higher. Over 8 eV ε₁ often grazes zero, so the plasmon can be many eV wide, and another zero could have counted. Its energy hasn't been tested against measurement."], "structure": {"cell": {"a": 5.304, "b": 7.038, "c": 8.364, "beta": 100.8}, "sites": [["Y", "2e", 0.1359, 0.25, 0.0543], ["Y", "2e", 0.7804, 0.25, 0.6199], ["Y", "4f", 0.3317, 0.5117, 0.759], ["Ni", "2e", 0.6426, 0.25, 0.9466], ["Al", "2e", 0.2247, 0.25, 0.4229]], "relaxed_in": "r²SCAN", "starting_structure": "a calculated one from the Alexandria database"}, "values": {"unscreened_plasma_energy_of_free_electrons_eV": 2.09, "least_unscreened_plasma_energy_over_polarisations_eV": 1.82, "polarisation_of_plasmon_and_onset": "in the direction in which the crystal conducts best", "lowest_plasmon_eV": 12.61, "interband_onset_eV": null, "reflectance_percent": {"450 nm": 50, "550 nm": 53, "633 nm": 53, "650 nm": 53}, "permittivity_at_633_nm": {"ε1": -0.89, "ε2": 18}, "interband_ε2": {"0.5 eV": 65, "0.75 eV": 44, "1 eV": 36, "1.25 eV": 28, "1.5 eV": 21, "2 eV": 17, "3 eV": 11, "5 eV": 5.6}, "plasmonic_quality_−ε1/ε2_at_633_nm": 0.05, "colour_CIELAB": {"L*": 77, "a*": -1, "b*": 3, "C*": 3}, "sunlight_absorbed_by_an_opaque_piece_percent": 44, "daylight_through_a_10_nm_film_percent": 27, "width_of_hyperbolic_range_eV": 0.0, "absorption_of_a_small_sphere_in_water_um2_per_um3": {"400 to 700 nm": 19, "700 to 1350 nm": 6.0}, "mean_interband_ε2_from_800_to_2500_nm": 37}, "ground_state": {"method": "r²SCAN", "program": "dft", "energy_above_hull_meV_per_atom": 80, "magnetic_order": "none"}, "notes_on_the_results": {"notes": ["The free electrons' plasma energy is 2.09 eV (2.4 at 4° from c, 2.0 along b and 1.8 nearly perpendicular to the bc plane). The plasmon is given for light polarised in the direction in which the crystal conducts best. That polarisation's ε₁ first rises through zero at 0.85 eV, but with an ε₂ of 34 that is too damped to count as a plasmon. The lowest zero that is sharp, or has little loss, is the plasmon at 12.61 eV.", "For light polarised in the direction in which the crystal conducts best, the ε₂ of the transitions between bands is already over 1 at 0.3 eV, the lowest energy that is looked at, so no onset is given. A clear window, in which it stays under 1 just above the plasmon, is looked for only where the plasmon lies under 5 eV.", "At 633 nm, by axis, ε is −1.7 + 19i at 27° from c, −1.2 + 16i along b and 0.22 + 18i at 38° from a. Depending on the polarisation, the reflectance runs from 52 to 55%, a contrast of 3 points.", "The absorption of a small sphere of it in water has no strong, clear peak between 0.5 and 5 eV, but rises to 89 μm² per μm³ by 5 eV. The sphere's plasmon needs ε₁ near −3.5 and a small ε₂.", "From 0.3 eV, the lowest energy that is looked at, to 1.25 eV, ε₁ is negative for one polarisation and positive for another, and that is the widest of several such stretches. But to count as hyperbolic it has to be larger in size than ε₂ in both, and no such range is 0.05 eV wide. Within that stretch it comes nearest at 0.60 eV, where ε is −10 + 49i along c and 11 + 54i perpendicular to the bc plane.", "The remaining notes are on the crystal's structure and ground state.", "The crystal lies 80 meV per atom above another structure of this formula, one built by analogy with a form of Y₄NiIn, in space group F-43m."]}, "run_times": {"this_property": ["r²SCAN single point with independent-particle optics (12 atoms, 192 k-points, 96-point k-mesh for the optics, 201 bands, k·p interpolation between the k-points): 97 s on 16 vCPUs (Intel Xeon)."]}}